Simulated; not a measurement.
{"formula": "Tl2UPu2Se6", "space_group": "C2/m", "property": "magnetic ordering temperature, exchange couplings and magnons", "method": {"name": "r²SCAN linear response, with a classical Monte Carlo", "program": "The DFT code and UppASD 6.0.2", "known_error": "Our tests had too few crystals with such spins to give its error."}, "notes": ["These values belong to the calculated collinear order, which may well not be the real one, and another order would have others.", "Because of the f moments of Pu and U, none of the figures below is given as a value.", "The spins are turned slightly, with all the electrons free to relax, and the energy is mapped on E = −Σ J e·e over pairs of unit vectors, so a positive J favours parallel spins.", "The response is on a k-mesh of 294 points, with 122 empty bands and a smearing of 0.1 eV.", "The Curie–Weiss temperature is much rougher than an ordering temperature, and can have the wrong sign where couplings compete.", "The remaining notes are on the crystal's structure and ground state.", "A partly filled 5f shell has several states in r²SCAN, and a calculation can end in one that is up to 0.1 eV per atom above the lowest, with another gap and another ranking of the magnetic orders.", "The ground state's moments on uranium and plutonium are the spins alone, without the orbital moments that spin–orbit coupling brings. The real moments on uranium and plutonium, and their order, may be quite different, or they may vanish.", "r²SCAN puts the filled 5f levels of uranium and plutonium too high and the empty ones too low, so the real gap may be much wider than r²SCAN's.", "r²SCAN+rVV10 can choose the wrong magnetic order, or give one to a crystal that really has none."], "caution": "Some of these results are doubtful; see the notes after them.", "structure": {"cell": {"a": 7.317, "b": 12.669, "c": 7.983, "beta": 108.17}, "sites": [["Tl", "4g", 0, 0.1685, 0], ["U", "2c", 0, 0, 0.5], ["Pu", "4h", 0, 0.3325, 0.5], ["Se", "4i", 0.2536, 0, 0.2951], ["Se", "8j", 0.2324, 0.1639, 0.706]], "relaxed_in": "r²SCAN+rVV10", "starting_structure": "a calculated one from the Alexandria database"}, "values": {"curie_temperature_K": null}, "ground_state": {"method": "r²SCAN+rVV10", "program": "dft", "energy_above_hull_meV_per_atom": 30, "magnetic_order": "ferromagnetic", "kind_of_order_is_decided_in_this_method": false}, "notes_on_the_results": {"notes": ["In this calculation it is an insulator, with a gap of 0.35 eV. That is judged on a k-mesh, between whose points so narrow a gap may close. Its spins are U 2.06 and Pu 4.98 μB, with what they induce around them. Spin–orbit coupling is left out, and the functional describes the f moments of Pu and U badly, so what follows may be far from the truth.", "The chief couplings in meV, each with the first atom's number of such neighbours: U–Pu +4.31 (2 at 4.21 Å), +4.82 (4 at 4.23 Å), +0.20 (6 at 8.45 Å), +0.05 (4 at 9.99 Å); Pu–Pu +3.31 (2 at 4.21 Å), −0.50 (1 at 4.24 Å). They are chosen by strength, number and nearness, and the strongest left out is Pu–Pu −0.31 (2 at 12.40 Å).", "All of one atom's couplings add up to: U +28.9, Pu +20.4 meV. The model fades them out between 7 and 14 Å, and each sum is of the faded ones, though the chief couplings are given whole.", "Cooled in UppASD, the model ends in another collinear order, 0.29 meV per spin below this order. That gain is 2.4% of the cooled state's energy. In that state the Pu–Pu pairs at 7.98 Å that are parallel in this order have a mean cosine of −1.00, and the U–Pu pairs at 9.99 Å that are parallel in this order have a mean cosine of −1.00.", "In a classical Monte Carlo (UppASD) the cooled state orders at 55 K, against 94 K in mean field. That state isn't the collinear order that was calculated. In one direction its order has next to no stiffness, since its layers or chains are hardly coupled or since couplings cancel, and a lone layer or chain of such spins never quite orders. So the Monte Carlo's figure is only an estimate: the temperature at which the order spreads across the finite sample that was simulated, or across one of its layers. Whether and where the real crystal orders would depend on its anisotropy and on quantum fluctuations, which are left out. The Curie–Weiss temperature is +64 K for these classical spins.", "In our tests this response put near neighbours' couplings up to about 4 meV too far in favour of the order that it started from. With couplings as weak as these, that can decide whether the order is stable, and raise its temperature and its magnons' energies and speeds.", "With the same couplings, quantum spins that all had one S would have mean-field and Curie–Weiss temperatures (S + 1)/S times as large as these classical ones. But the model's moments differ in size, and if the real spins do too, no such factor holds.", "The remaining notes are on the crystal's structure and ground state.", "The magnetic order is undecided, since the runs disagree on how the lowest states rank.", "The magnetic order is in doubt, since the runs that ranked the orders may have filled the orbitals differently."]}, "run_times": {"this_property": ["r²SCAN single point (11 atoms, 45 k-points, spin-polarised, light settings): 2.7 min on 4 vCPUs (Intel Xeon).", "r²SCAN single point with exchange couplings (11 atoms, 294 k-points, spin-polarised): 76 min on 32 vCPUs (Intel Xeon).", "UppASD, classical Heisenberg Monte Carlo temperature scan with the model's ground state (3 spins and 135 couplings per cell, supercells of some thousands of spins): 47 s on 16 vCPUs (AMD EPYC).", "Together these used 41 vCPU-hours."]}}